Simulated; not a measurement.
{"series": "Core levels after adsorption of HfCp(NMe2)3 on monoclinic ZrO₂(-111)", "what_changes": "how the surface is ended", "about": "These values are gathered from the members' own records, and the series may have further members that aren't given here. A pair of members is compared in the methods that have both. The methods disagree on it if two put it in opposite orders, each by more than any stated margin, and it's otherwise too close to tell if one is within that margin. Signs are counted likewise. A percentage is null where the mean size is within the margin. Agreement between methods doesn't show that they're right.", "quantities": [{"quantity": "Hf 4f7/2 binding energy from the clean face's vacuum level, in eV", "methods_and_checks": ["Plane-wave PAW DFT in VASP 6.6.1, as the difference of total energies with and without a core hole, corrected on a surface for the hole's periodic images. Each functional takes the same structure, which r²SCAN+rVV10 in our DFT code relaxed, mostly from a learned potential's proposal. Each element's binding energies are tied to one measured line, so the functionals' agreement on their size shows little, and it's their changes between members that test them. The runs have a frozen core, and on our test molecules r²SCAN's 2p shifts of Al, Si, P and S were on average 6 to 7% larger than all-electron PySCF's, by up to 0.6 eV, and some metals' were off by as large a share or more. A small shift whose initial- and final-state parts nearly cancel can be off by a larger one. A member with unlike atoms of an element gives the sort that its note names. Unless the quantity names an element, that atom can be of another element from one member to the next, as the one that binds comes first. Outside metals each face has its own zero, its vacuum level, so a change of binding energy between faces includes that of their potentials, and spectra wouldn't show it as it stands. Members can differ in their site and coverage, and their own records have the known errors."], "members": [{"member": "bare monoclinic ZrO₂(-111)", "note": "4f7/2 of Hf in HfCp(NMe2)3, bonded to 3 N and 5 C, and to 2 O of the surface; its sort is unchecked against measurements", "r²SCAN": 21.11, "HSE06": 21.06, "PBEsol": 20.8}, {"member": "hydroxylated monoclinic ZrO₂(-111), with 4.5 bridging OH per nm²", "note": "4f7/2 of Hf in HfCp(NMe2)3, bonded to 3 N and 2 C, and to 2 O of the surface; its own record has a doubt; its sort is unchecked against measurements", "r²SCAN": 20.65, "HSE06": 20.67, "PBEsol": 20.34}], "agreement": {"margin": 0.1, "all methods": {"on_each_member's_sign": {"agree": 2, "disagree": 0}, "on_each_pair's_order": {"agree": 1, "disagree": 0}}, "HSE06 against r²SCAN": {"on_each_member's_sign": {"agree": 2, "disagree": 0}, "on_each_pair's_order": {"agree": 1, "disagree": 0}, "mean_difference": -0.015, "mean_absolute_difference_as_percent_of_the_mean_size": 0.2, "mean_absolute_difference_in_changes_between_members_as_percent_of_their_mean_size": 15.2}, "PBEsol against r²SCAN": {"on_each_member's_sign": {"agree": 2, "disagree": 0}, "on_each_pair's_order": {"agree": 1, "disagree": 0}, "mean_difference": -0.31, "mean_absolute_difference_as_percent_of_the_mean_size": 1.5, "mean_absolute_difference_in_changes_between_members_as_percent_of_their_mean_size": 0.0}}}, {"quantity": "shift from free HfCp(NMe2)3's Hf bonded to 3 N and 5 C, in eV", "methods_and_checks": ["Plane-wave PAW DFT in VASP 6.6.1, as the difference of total energies with and without a core hole, corrected on a surface for the hole's periodic images. Each functional takes the same structure, which r²SCAN+rVV10 in our DFT code relaxed, mostly from a learned potential's proposal. Each element's binding energies are tied to one measured line, so the functionals' agreement on their size shows little, and it's their changes between members that test them. The runs have a frozen core, and on our test molecules r²SCAN's 2p shifts of Al, Si, P and S were on average 6 to 7% larger than all-electron PySCF's, by up to 0.6 eV, and some metals' were off by as large a share or more. A small shift whose initial- and final-state parts nearly cancel can be off by a larger one. A member with unlike atoms of an element gives the sort that its note names. Unless the quantity names an element, that atom can be of another element from one member to the next, as the one that binds comes first. Outside metals each face has its own zero, its vacuum level, so a change of binding energy between faces includes that of their potentials, and spectra wouldn't show it as it stands. Members can differ in their site and coverage, and their own records have the known errors."], "members": [{"member": "bare monoclinic ZrO₂(-111)", "note": "4f7/2 of Hf in HfCp(NMe2)3, bonded to 3 N and 5 C, and to 2 O of the surface; counted from free HfCp(NMe2)3's Hf bonded to 3 N and 5 C; its sort is unchecked against measurements", "r²SCAN": 0.66, "HSE06": 0.67, "PBEsol": 0.63}, {"member": "hydroxylated monoclinic ZrO₂(-111), with 4.5 bridging OH per nm²", "note": "4f7/2 of Hf in HfCp(NMe2)3, bonded to 3 N and 2 C, and to 2 O of the surface; counted from free HfCp(NMe2)3's Hf bonded to 3 N and 5 C; its own record has a doubt; its sort is unchecked against measurements", "r²SCAN": 0.21, "HSE06": 0.29, "PBEsol": 0.17}], "agreement": {"margin": 0.1, "all methods": {"on_each_member's_sign": {"agree": 2, "disagree": 0}, "on_each_pair's_order": {"agree": 1, "disagree": 0}}, "HSE06 against r²SCAN": {"on_each_member's_sign": {"agree": 2, "disagree": 0}, "on_each_pair's_order": {"agree": 1, "disagree": 0}, "mean_difference": 0.045, "mean_absolute_difference_as_percent_of_the_mean_size": 10.3, "mean_absolute_difference_in_changes_between_members_as_percent_of_their_mean_size": 15.6}, "PBEsol against r²SCAN": {"on_each_member's_sign": {"agree": 2, "disagree": 0}, "on_each_pair's_order": {"agree": 1, "disagree": 0}, "mean_difference": -0.035, "mean_absolute_difference_as_percent_of_the_mean_size": 8.0, "mean_absolute_difference_in_changes_between_members_as_percent_of_their_mean_size": 2.2}}}, {"quantity": "N 1s binding energy from the clean face's vacuum level, in eV", "methods_and_checks": ["Plane-wave PAW DFT in VASP 6.6.1, as the difference of total energies with and without a core hole, corrected on a surface for the hole's periodic images. Each functional takes the same structure, which r²SCAN+rVV10 in our DFT code relaxed, mostly from a learned potential's proposal. Each element's binding energies are tied to one measured line, so the functionals' agreement on their size shows little, and it's their changes between members that test them. The runs have a frozen core, and on our test molecules r²SCAN's 2p shifts of Al, Si, P and S were on average 6 to 7% larger than all-electron PySCF's, by up to 0.6 eV, and some metals' were off by as large a share or more. A small shift whose initial- and final-state parts nearly cancel can be off by a larger one. A member with unlike atoms of an element gives the sort that its note names. Unless the quantity names an element, that atom can be of another element from one member to the next, as the one that binds comes first. Outside metals each face has its own zero, its vacuum level, so a change of binding energy between faces includes that of their potentials, and spectra wouldn't show it as it stands. Members can differ in their site and coverage, and their own records have the known errors."], "members": [{"member": "bare monoclinic ZrO₂(-111)", "note": "1s of N in HfCp(NMe2)3, bonded to 2 C and Hf, and to Zr of the surface; its sort is unchecked against measurements", "r²SCAN": 402.79, "HSE06": 402.87, "PBEsol": 402.98}, {"member": "hydroxylated monoclinic ZrO₂(-111), with 4.5 bridging OH per nm²", "note": "1s of N in HfCp(NMe2)3, bonded to 2 C and Hf, and to Zr of the surface; its own record has a doubt; its sort is unchecked against measurements", "r²SCAN": 402.51, "HSE06": 402.59, "PBEsol": 402.69}], "agreement": {"margin": 0.1, "all methods": {"on_each_member's_sign": {"agree": 2, "disagree": 0}, "on_each_pair's_order": {"agree": 1, "disagree": 0}}, "HSE06 against r²SCAN": {"on_each_member's_sign": {"agree": 2, "disagree": 0}, "on_each_pair's_order": {"agree": 1, "disagree": 0}, "mean_difference": 0.08, "mean_absolute_difference_as_percent_of_the_mean_size": 0.0, "mean_absolute_difference_in_changes_between_members_as_percent_of_their_mean_size": 0.0}, "PBEsol against r²SCAN": {"on_each_member's_sign": {"agree": 2, "disagree": 0}, "on_each_pair's_order": {"agree": 1, "disagree": 0}, "mean_difference": 0.185, "mean_absolute_difference_as_percent_of_the_mean_size": 0.0, "mean_absolute_difference_in_changes_between_members_as_percent_of_their_mean_size": 3.6}}}, {"quantity": "shift from free HfCp(NMe2)3's N bonded to 2 C and Hf, in eV", "methods_and_checks": ["Plane-wave PAW DFT in VASP 6.6.1, as the difference of total energies with and without a core hole, corrected on a surface for the hole's periodic images. Each functional takes the same structure, which r²SCAN+rVV10 in our DFT code relaxed, mostly from a learned potential's proposal. Each element's binding energies are tied to one measured line, so the functionals' agreement on their size shows little, and it's their changes between members that test them. The runs have a frozen core, and on our test molecules r²SCAN's 2p shifts of Al, Si, P and S were on average 6 to 7% larger than all-electron PySCF's, by up to 0.6 eV, and some metals' were off by as large a share or more. A small shift whose initial- and final-state parts nearly cancel can be off by a larger one. A member with unlike atoms of an element gives the sort that its note names. Unless the quantity names an element, that atom can be of another element from one member to the next, as the one that binds comes first. Outside metals each face has its own zero, its vacuum level, so a change of binding energy between faces includes that of their potentials, and spectra wouldn't show it as it stands. Members can differ in their site and coverage, and their own records have the known errors."], "members": [{"member": "bare monoclinic ZrO₂(-111)", "note": "1s of N in HfCp(NMe2)3, bonded to 2 C and Hf, and to Zr of the surface; counted from free HfCp(NMe2)3's N bonded to 2 C and Hf (the mean of 3 such atoms, at 402.88 eV in r²SCAN, which lie from 402.71 to 402.98); its sort is unchecked against measurements", "r²SCAN": -0.09, "HSE06": -0.01, "PBEsol": -0.1}, {"member": "hydroxylated monoclinic ZrO₂(-111), with 4.5 bridging OH per nm²", "note": "1s of N in HfCp(NMe2)3, bonded to 2 C and Hf, and to Zr of the surface; counted from free HfCp(NMe2)3's N bonded to 2 C and Hf (the mean of 3 such atoms, at 402.88 eV in r²SCAN, which lie from 402.71 to 402.98); its own record has a doubt; its sort is unchecked against measurements", "r²SCAN": -0.37, "HSE06": -0.28, "PBEsol": -0.39}], "agreement": {"margin": 0.1, "all methods": {"on_each_member's_sign": {"agree": 1, "disagree": 0, "too_close_to_tell": 1}, "on_each_pair's_order": {"agree": 1, "disagree": 0}}, "HSE06 against r²SCAN": {"on_each_member's_sign": {"agree": 1, "disagree": 0, "too_close_to_tell": 1}, "on_each_pair's_order": {"agree": 1, "disagree": 0}, "mean_difference": 0.085, "mean_absolute_difference_as_percent_of_the_mean_size": 37.0, "mean_absolute_difference_in_changes_between_members_as_percent_of_their_mean_size": 3.6}, "PBEsol against r²SCAN": {"on_each_member's_sign": {"agree": 1, "disagree": 0, "too_close_to_tell": 1}, "on_each_pair's_order": {"agree": 1, "disagree": 0}, "mean_difference": -0.015, "mean_absolute_difference_as_percent_of_the_mean_size": 6.5, "mean_absolute_difference_in_changes_between_members_as_percent_of_their_mean_size": 3.6}}}, {"quantity": "C 1s binding energy from the clean face's vacuum level, in eV", "methods_and_checks": ["Plane-wave PAW DFT in VASP 6.6.1, as the difference of total energies with and without a core hole, corrected on a surface for the hole's periodic images. Each functional takes the same structure, which r²SCAN+rVV10 in our DFT code relaxed, mostly from a learned potential's proposal. Each element's binding energies are tied to one measured line, so the functionals' agreement on their size shows little, and it's their changes between members that test them. The runs have a frozen core, and on our test molecules r²SCAN's 2p shifts of Al, Si, P and S were on average 6 to 7% larger than all-electron PySCF's, by up to 0.6 eV, and some metals' were off by as large a share or more. A small shift whose initial- and final-state parts nearly cancel can be off by a larger one. A member with unlike atoms of an element gives the sort that its note names. Unless the quantity names an element, that atom can be of another element from one member to the next, as the one that binds comes first. Outside metals each face has its own zero, its vacuum level, so a change of binding energy between faces includes that of their potentials, and spectra wouldn't show it as it stands. Members can differ in their site and coverage, and their own records have the known errors."], "members": [{"member": "bare monoclinic ZrO₂(-111)", "note": "1s of C in HfCp(NMe2)3, bonded to 3 H and N, and to Zr of the surface; its sort is unchecked against measurements", "r²SCAN": 290.72, "HSE06": 290.79, "PBEsol": 290.66}, {"member": "hydroxylated monoclinic ZrO₂(-111), with 4.5 bridging OH per nm²", "note": "1s of C in HfCp(NMe2)3, bonded to 3 H and N; its own record has a doubt; its sort is unchecked against measurements", "r²SCAN": 289.63, "HSE06": 289.65, "PBEsol": 289.59}], "agreement": {"margin": 0.1, "all methods": {"on_each_member's_sign": {"agree": 2, "disagree": 0}, "on_each_pair's_order": {"agree": 1, "disagree": 0}}, "HSE06 against r²SCAN": {"on_each_member's_sign": {"agree": 2, "disagree": 0}, "on_each_pair's_order": {"agree": 1, "disagree": 0}, "mean_difference": 0.045, "mean_absolute_difference_as_percent_of_the_mean_size": 0.0, "mean_absolute_difference_in_changes_between_members_as_percent_of_their_mean_size": 4.6}, "PBEsol against r²SCAN": {"on_each_member's_sign": {"agree": 2, "disagree": 0}, "on_each_pair's_order": {"agree": 1, "disagree": 0}, "mean_difference": -0.05, "mean_absolute_difference_as_percent_of_the_mean_size": 0.0, "mean_absolute_difference_in_changes_between_members_as_percent_of_their_mean_size": 1.8}}}, {"quantity": "shift from free HfCp(NMe2)3's C bonded to 3 H and N, in eV", "methods_and_checks": ["Plane-wave PAW DFT in VASP 6.6.1, as the difference of total energies with and without a core hole, corrected on a surface for the hole's periodic images. Each functional takes the same structure, which r²SCAN+rVV10 in our DFT code relaxed, mostly from a learned potential's proposal. Each element's binding energies are tied to one measured line, so the functionals' agreement on their size shows little, and it's their changes between members that test them. The runs have a frozen core, and on our test molecules r²SCAN's 2p shifts of Al, Si, P and S were on average 6 to 7% larger than all-electron PySCF's, by up to 0.6 eV, and some metals' were off by as large a share or more. A small shift whose initial- and final-state parts nearly cancel can be off by a larger one. A member with unlike atoms of an element gives the sort that its note names. Unless the quantity names an element, that atom can be of another element from one member to the next, as the one that binds comes first. Outside metals each face has its own zero, its vacuum level, so a change of binding energy between faces includes that of their potentials, and spectra wouldn't show it as it stands. Members can differ in their site and coverage, and their own records have the known errors."], "members": [{"member": "bare monoclinic ZrO₂(-111)", "note": "1s of C in HfCp(NMe2)3, bonded to 3 H and N, and to Zr of the surface; counted from free HfCp(NMe2)3's C bonded to 3 H and N; its sort is unchecked against measurements", "r²SCAN": -0.03, "HSE06": 0.02, "PBEsol": -0.07}, {"member": "hydroxylated monoclinic ZrO₂(-111), with 4.5 bridging OH per nm²", "note": "1s of C in HfCp(NMe2)3, bonded to 3 H and N; counted from free HfCp(NMe2)3's C bonded to 3 H and N; its own record has a doubt; its sort is unchecked against measurements", "r²SCAN": -1.12, "HSE06": -1.11, "PBEsol": -1.14}], "agreement": {"margin": 0.1, "all methods": {"on_each_member's_sign": {"agree": 1, "disagree": 0, "too_close_to_tell": 1}, "on_each_pair's_order": {"agree": 1, "disagree": 0}}, "HSE06 against r²SCAN": {"on_each_member's_sign": {"agree": 1, "disagree": 0, "too_close_to_tell": 1}, "on_each_pair's_order": {"agree": 1, "disagree": 0}, "mean_difference": 0.03, "mean_absolute_difference_as_percent_of_the_mean_size": 5.2, "mean_absolute_difference_in_changes_between_members_as_percent_of_their_mean_size": 3.7}, "PBEsol against r²SCAN": {"on_each_member's_sign": {"agree": 1, "disagree": 0, "too_close_to_tell": 1}, "on_each_pair's_order": {"agree": 1, "disagree": 0}, "mean_difference": -0.03, "mean_absolute_difference_as_percent_of_the_mean_size": 5.2, "mean_absolute_difference_in_changes_between_members_as_percent_of_their_mean_size": 1.8}}}, {"quantity": "shift from free HfCp(NMe2)3's C bonded to H, 2 C and Hf, in eV", "methods_and_checks": ["Plane-wave PAW DFT in VASP 6.6.1, as the difference of total energies with and without a core hole, corrected on a surface for the hole's periodic images. Each functional takes the same structure, which r²SCAN+rVV10 in our DFT code relaxed, mostly from a learned potential's proposal. Each element's binding energies are tied to one measured line, so the functionals' agreement on their size shows little, and it's their changes between members that test them. The runs have a frozen core, and on our test molecules r²SCAN's 2p shifts of Al, Si, P and S were on average 6 to 7% larger than all-electron PySCF's, by up to 0.6 eV, and some metals' were off by as large a share or more. A small shift whose initial- and final-state parts nearly cancel can be off by a larger one. A member with unlike atoms of an element gives the sort that its note names. Unless the quantity names an element, that atom can be of another element from one member to the next, as the one that binds comes first. Outside metals each face has its own zero, its vacuum level, so a change of binding energy between faces includes that of their potentials, and spectra wouldn't show it as it stands. Members can differ in their site and coverage, and their own records have the known errors."], "members": [{"member": "bare monoclinic ZrO₂(-111)", "note": "1s of C in HfCp(NMe2)3, bonded to H, 2 C and Hf; counted from free HfCp(NMe2)3's C bonded to H, 2 C and Hf; its sort is unchecked against measurements", "r²SCAN": -0.42, "HSE06": -0.44, "PBEsol": -0.39}, {"member": "hydroxylated monoclinic ZrO₂(-111), with 4.5 bridging OH per nm²", "note": "1s of C in HfCp(NMe2)3, bonded to H, 2 C and Hf; counted from free HfCp(NMe2)3's C bonded to H, 2 C and Hf; its own record has a doubt; its sort is unchecked against measurements", "r²SCAN": -1.63, "HSE06": -1.7, "PBEsol": -1.56}], "agreement": {"margin": 0.1, "all methods": {"on_each_member's_sign": {"agree": 2, "disagree": 0}, "on_each_pair's_order": {"agree": 1, "disagree": 0}}, "HSE06 against r²SCAN": {"on_each_member's_sign": {"agree": 2, "disagree": 0}, "on_each_pair's_order": {"agree": 1, "disagree": 0}, "mean_difference": -0.045, "mean_absolute_difference_as_percent_of_the_mean_size": 4.4, "mean_absolute_difference_in_changes_between_members_as_percent_of_their_mean_size": 4.1}, "PBEsol against r²SCAN": {"on_each_member's_sign": {"agree": 2, "disagree": 0}, "on_each_pair's_order": {"agree": 1, "disagree": 0}, "mean_difference": 0.05, "mean_absolute_difference_as_percent_of_the_mean_size": 4.9, "mean_absolute_difference_in_changes_between_members_as_percent_of_their_mean_size": 3.3}}}, {"quantity": "shift from the substrate's own line, of a surface atom that the species has changed, in eV", "methods_and_checks": ["Plane-wave PAW DFT in VASP 6.6.1, as the difference of total energies with and without a core hole, corrected on a surface for the hole's periodic images. Each functional takes the same structure, which r²SCAN+rVV10 in our DFT code relaxed, mostly from a learned potential's proposal. Each element's binding energies are tied to one measured line, so the functionals' agreement on their size shows little, and it's their changes between members that test them. The runs have a frozen core, and on our test molecules r²SCAN's 2p shifts of Al, Si, P and S were on average 6 to 7% larger than all-electron PySCF's, by up to 0.6 eV, and some metals' were off by as large a share or more. A small shift whose initial- and final-state parts nearly cancel can be off by a larger one. A member with unlike atoms of an element gives the sort that its note names. Unless the quantity names an element, that atom can be of another element from one member to the next, as the one that binds comes first. Outside metals each face has its own zero, its vacuum level, so a change of binding energy between faces includes that of their potentials, and spectra wouldn't show it as it stands. Members can differ in their site and coverage, and their own records have the known errors."], "members": [{"member": "bare monoclinic ZrO₂(-111)", "note": "3d5/2 of surface Zr bonded to 6 O, and to N of the species; its sort is unchecked against measurements", "r²SCAN": -0.3, "HSE06": -0.31, "PBEsol": -0.29}, {"member": "hydroxylated monoclinic ZrO₂(-111), with 4.5 bridging OH per nm²", "note": "3d5/2 of surface Zr bonded to 6 O, and to N of the species; its own record has a doubt; its sort is unchecked against measurements. Its energy was slow to settle, probably as electrons drifted into a level that the hole pulls down, so every functional's value may include some or all of that transfer.", "HSE06": 0.0}]}]}